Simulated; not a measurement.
{"formula": "Cu2CdSiS4", "space_group": "Pmn2_1", "property": "the band gap in LAK, TASK, mTASK or HLE17, semilocal stand-ins for a hybrid", "method": {"name": "a meta-GGA made for gaps, starting from the crystal as relaxed in r²SCAN", "program": "VASP 6.6.1", "settings": {"functional": "LAK"}, "run_in": "LAK", "in_general": "Each meta-GGA is self-consistent on the ground state's structure and magnetic order, without spin–orbit coupling. Against measured gaps, our mean signed errors for s–p semiconductors and for insulators over 4.5 eV were: TASK +0.1 and −0.5 eV, mTASK +0.4 and +0.5, LAK −0.2 and −2.4, HLE17 −0.3 and −1.7, and r²SCAN −0.6 and −2.5. All were low for oxides with empty d shells, and TASK averaged −0.7 in oxides and fluorides. VASP gives the levels, and our own scripts find the band edges. Any check in GPAW calls Libxc through a wrapper of our own for LAK and HLE17, and makes some of its PAW files afresh."}, "structure": {"cell": {"a": 7.611, "b": 6.44, "c": 6.239}, "sites": [["Cu", "4b", 0.2484, 0.1752, 0], ["Cd", "2a", 0, 0.3468, 0.4969], ["Si", "2a", 0, 0.6809, 0.9934], ["S", "2a", 0, 0.359, 0.9042], ["S", "2a", 0, 0.7086, 0.3361], ["S", "4b", 0.2238, 0.8405, 0.8653]], "relaxed_in": "r²SCAN", "starting_structure": "a calculated one from the Materials Project"}, "values": {"band_gap_in_LAK_in_eV": 1.69, "excess_of_the_least_direct_gap_over_the_band_gap_in_LAK_in_eV": 0}, "notes_on_the_results": {"notes": ["Band gap in LAK, by VASP, on the structure that r²SCAN gave: 1.69 eV, direct, at Γ.", "Band gap in r²SCAN itself, by our DFT code in the ground state: 1.44 eV, direct, at Γ."]}, "run_times": {"this_calculation": ["VASP, LAK ground state and band-edge search (16 atoms, 36 k-points): 14 min on 16 vCPUs (AMD EPYC)."]}}